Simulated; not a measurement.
{"formula": "YPdGa", "space_group": "P-62m", "property": "electric field gradients and quadrupole couplings", "method": {"name": "r²SCAN", "program": "our DFT code", "known_error": "In our tests on 74 crystals, 83 quadrupole couplings of various elements lay typically 10% from the measured ones, and within 25% four times in five, though small ones can be far off."}, "notes": ["The gradients are for atoms at rest. Vzz is the tensor's principal value of largest size. A coupling is the size of eQVzz/h, for the isotope's tabulated quadrupole moment Q (Stone, IAEA, INDC(NDS)-0833, 2021). A site's number counts its element's sites in the structure's order."], "caution": "Some of these results are doubtful; see the notes after them.", "values": {"sites": {"Y": {"Vzz_1e21_V_per_m2": -1.75, "asymmetry": 0.84}, "Pd1": {"Vzz_1e21_V_per_m2": 4.19, "asymmetry": 0.0, "isotope": "105Pd", "quadrupole_coupling_size_MHz": 66.8, "highest_NQR_line_MHz": 20.0}, "Pd2": {"Vzz_1e21_V_per_m2": 15.8, "asymmetry": 0.0, "isotope": "105Pd", "quadrupole_coupling_size_MHz": 253, "highest_NQR_line_MHz": 75.9}, "Ga": {"Vzz_1e21_V_per_m2": -2.05, "asymmetry": 0.52, "Vzz_axis": "at right angles to c", "isotope": "69Ga", "quadrupole_coupling_size_MHz": 8.46, "highest_NQR_line_MHz": 4.42}}}, "structure": {"cell": {"a": 7.302, "c": 3.815}, "sites": [["Y", "3f", 0.41, 0, 0], ["Pd", "1a", 0, 0, 0], ["Pd", "2d", "1/3", "2/3", 0.5], ["Ga", "3g", 0.749, 0, 0.5]], "relaxed_in": "r²SCAN", "starting_structure": "a calculated one from the Alexandria database"}, "ground_state": {"method": "r²SCAN", "program": "our DFT code", "energy_above_hull_meV_per_atom": 29, "magnetic_order": "none"}, "notes_on_the_results": {"notes": ["At Ga, a coarser mesh of k-points changes the gradient by 8%.", "By Löwdin's projections, Ga's p orbital along the axis of Vzz holds 0.86 electrons, and the two across it 0.77 each on average. These counts move charge from anions to cations, so they compare only between sites with like neighbours, and to about 0.03 electron. In our tests an imbalance of under 0.2 electron followed the gradient poorly.", "The gradient at Pd1 and Pd2 is what is left of large parts that cancel. In our repeats of gradients over 0.3 × 10²¹ V/m² that passed our other checks, our DFT code's and VASP's sizes differed by over a quarter at 3 of 36 sites of Pd and 12 of 55 of Pt.", "At Y, Pd1 and Pd2, a coarser mesh of k-points may change the gradient by up to a quarter, or by 0.04 × 10²¹ V/m² where it is small.", "Where the asymmetry is near 1, Vzz's sign and axis say little.", "The remaining notes are on the crystal's structure and ground state.", "The crystal lies 29 meV per atom above another structure of this formula, one from the Materials Project in space group Pnma."]}, "run_times": {"this_property": ["Our DFT code, r²SCAN single point with electric field gradients (9 atoms, 2,541 k-points): 12 s on 16 vCPUs (AMD EPYC).", "Our DFT code, r²SCAN single point with electric field gradients (9 atoms, 1,377 k-points): 38 s on 4 vCPUs (AMD EPYC).", "Our DFT code, r²SCAN single point (9 atoms, 637 k-points): 28 s on 4 vCPUs (AMD EPYC).", "Together these used 7.6 vCPU-minutes."]}}